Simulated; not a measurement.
{"formula": "Zr3As2", "space_group": "Pnma", "property": "plasma frequency and Fermi velocity", "method": {"name": "r²SCAN", "program": "The DFT code and BoltzTraP2 26.3.1", "known_error": "In our tests on 28 metals, its plasma frequencies missed the measured ones by 13% in the median and were mostly too high, most of all in the magnets Fe and FeSn, at 1.7 and 2.6 times the measured."}, "notes": ["BoltzTraP2 interpolated the bands from 1596 irreducible k-points. The sums over the Fermi surface are at 300 K, without spin–orbit coupling. The plasma frequency is Drude's, unscreened. All electrons are taken to have one mean free path λ, which isn't calculated. Correlations that make electrons heavier are left out."], "values": {"plasma_frequency_eV": 2.06, "rms_fermi_velocity_1e5_m_per_s": 2.48, "resistivity_times_mean_free_path_1e-16_ohm_m2": 32.3, "lowest_plasma_frequency_eV": 1.68, "highest_plasma_frequency_eV": 2.43, "resistivity_times_mean_free_path_along_best_axis_1e-16_ohm_m2": 26.9, "resistivity_times_mean_free_path_along_worst_axis_1e-16_ohm_m2": 39.8}, "structure": {"cell": {"a": 10.59, "b": 3.763, "c": 10.144}, "sites": [["Zr", "4c", 0.0442, 0.25, 0.1257], ["Zr", "4c", 0.2154, 0.25, 0.7966], ["Zr", "4c", 0.375, 0.25, 0.0677], ["As", "4c", 0.3061, 0.25, 0.5013], ["As", "4c", 0.4723, 0.25, 0.8212]], "relaxed_in": "r²SCAN", "starting_structure": "a calculated one from the Materials Project"}, "ground_state": {"method": "r²SCAN", "program": "dft", "energy_above_hull_meV_per_atom": 0, "magnetic_order": "none"}, "notes_on_the_results": {"notes": ["The plasma frequency is 2.43 eV along c, 2.02 along a and 1.68 along b, with a root mean square of 2.06.", "The resistivity times λ is 26.9 × 10⁻¹⁶ Ω m² along c, 32.9 along a and 39.8 along b, with a harmonic mean of 32.3."]}, "run_times": {"this_property": ["r²SCAN single point with band energies, 10 runs (20 atoms, 126 k-points): from 19 s (bands at 48 k-points) to 80 s (bands at 798 k-points) on 16 vCPUs, summing to 9.3 min.", "BoltzTraP2, band interpolation and Boltzmann transport, 5 runs (20 atoms, 8 bands): from 2 s (48 irreducible k-points) to 13 s (1,596 irreducible k-points) on 4 vCPUs (Intel Xeon), summing to 24 s.", "Together these used 2.5 vCPU-hours."]}}